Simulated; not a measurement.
{"material": "amorphous SiO₂/largely crystalline HfO₂ with an oxide layer of 75% Gd and 25% Lu", "family": "dipole layers between amorphous silica and largely crystalline hafnia", "design": {"dopant": "Gd", "codopant": "Lu", "share": 25}, "added_cations_1e14_per_cm2": {"Gd": 5.44, "Lu": 1.81}, "method": "Learned potentials made this structure. NEP89 quenched the two films, and PET-MAD relaxed them, and then, with every mass set to 25 u, melted the middle of the stack at 5000 K, held it at 3200 K for 4.5 ps, cooled it to 1400 K in 9 ps and then to 100 K, and relaxed it. r²SCAN in VASP at 420 eV (PAW, Γ point, dipole correction) then relaxed it for up to 12 steps, towards 0.12 eV/Å. Atoms tagged 0 stayed where the potentials put them, and those tagged 2 moved as one body. A threshold shift is the vacuum step of a blank, which is the same stack with a layer of HfO₂, less this stack's. The learned potential is poor for open 4f shells, so it melted Y in place of Gd, and only the DFT relaxation tells the two apart. There Gd is trivalent, with its 4f electrons held in the core, so their levels are left out of the gap. Our DFT code has no PAW file of Eu, Gd or Yb with 4f in the core, so VASP calculated these cells. The undoped ones are our DFT code's.", "check_against_measurements": "This method missed its check: for six elements, differences between mean shifts were 0.32 V off, where 0.25 was allowed and predicting no change gives 0.44. That supports a large change's direction, and not its size. The other quantities are unchecked. Measured with Gd alone, in other stacks: about −0.35 V from a cap of unknown dose, though +0.11 V without the gate's silicon overlayer (Caraveo-Frescas et al., Applied Physics Letters, 2012). No measured shift was compared for Lu.", "limits": "There is no silicon channel, gate metal or fixed charge, and the layer was put at the interface by hand. The potentials have no explicit long-range electrostatics. PET-MAD's energies favour large dipoles more than r²SCAN's do, so it probably exaggerates differences between layers. The slab's free faces can set its gap. The melt's height is fixed by an assumed volume for each oxide, which the added thickness mostly repeats.", "note": "This is one small glass. Its step scatters from glass to glass by 0.6 to 1.2 V, depending on the layer, so only the mean of many is a prediction. A state's shares are of its weight inside VASP's PAW spheres, and another division would give other shares.", "zero_of_the_shifts": "The blank only adds HfO₂ to HfO₂, which should shift nothing, yet its vacuum step lies 0.26 ± 0.05 V from that of the stack with no layer, for an unknown cause. So the zero of these shifts is unsure by about that much, and those from the blank were mostly more negative than the measured ones.", "threshold_shift_of_all_cells_V": {"mean": -0.464, "standard_error": 0.085, "cells": 128, "mean_from_the_stack_with_no_layer": -0.2}, "r2SCAN": {"vacuum_step_hafnia_less_silica_eV": -2.28, "slab_gap_eV": 3.845, "highest_filled_state_shares": {"O": 0.93, "Si": 0.0, "Hf": 0.0, "Lu": 0.0, "Gd": 0.06}, "lowest_empty_state_shares": {"O": 0.14, "Si": 0.0, "Hf": 0.86, "Lu": 0.0, "Gd": 0.0}, "threshold_shift_V": 0.578, "largest_force_left_eV_per_angstrom": 0.119, "dopants": {"Gd": {"effective_coordination_number": 5.1, "oxygen_bond_angstrom": 2.265, "share_of_its_oxygens_on_Si": 0.72, "share_of_its_oxygens_on_Hf": 0.44}, "Lu": {"effective_coordination_number": 6.01, "oxygen_bond_angstrom": 2.241, "share_of_its_oxygens_on_Si": 0.0, "share_of_its_oxygens_on_Hf": 0.85}}, "Si_O_Si_bridges": 39, "oxygens_on_one_Si": 18, "O_O_bonds": 0}, "structure_from_the_learned_potentials": {"cell_angstrom": [10.5, 10.5, 29.0], "elements": "O O O O O Si Si Si Si O Si Si O O O O O O O O Si Si O O Si Si O O O O Si O O Si Si O O Si O O Si Si Si Si O Si O O O O O O Si Si O O O Si O O O O O Si O O O O O Si O O Hf O Hf Hf Hf Hf O O O O O O O O O O O Hf O O O O O O O O O O O O O O Hf Hf Hf O O O O O Hf Hf Hf O O O O O Hf Hf Hf Hf Hf Hf O Hf O Hf Hf O O O O O Hf Hf O O Hf O O O O Lu Gd O O Gd Gd O O Gd O O O O O Lu O O Gd Gd", "tags": "01101001111001001110010101100011110000111111101110000111000000000011100122111121112121122122212112121221121221212121121212212222112211112122211211111111111111111111", "positions_angstrom": [[1.5, 6.109, 8.631], [0.047, 0.43, 11.701], [8.512, 9.006, 11.183], [9.453, 1.032, 5.304], [0.255, 1.954, 14.234], [4.208, 8.184, 6.309], [9.647, 2.476, 6.099], [0.557, 7.425, 11.714], [0.58, 1.965, 15.794], [3.696, 9.206, 10.509], [7.924, 5.013, 9.483], [3.072, 6.487, 8.498], [7.533, 4.379, 8.001], [0.847, 2.979, 11.463], [8.498, 3.562, 5.686], [2.8, 2.696, 7.623], [2.051, 1.336, 9.818], [7.728, 3.902, 10.714], [7.464, 0.089, 16.078], [9.347, 2.106, 7.662], [7.524, 4.675, 6.414], [7.275, 3.902, 12.273], [7.769, 8.031, 7.743], [3.771, 3.256, 14.325], [6.704, 9.218, 7.773], [0.005, 6.597, 8.934], [1.415, 5.16, 14.557], [3.265, 4.152, 5.539], [8.193, 6.123, 6.03], [9.105, 8.671, 5.503], [1.378, 1.494, 11.294], [5.724, 1.232, 13.853], [8.962, 0.722, 9.816], [6.329, 0.207, 12.721], [9.963, 10.041, 5.816], [0.976, 9.902, 5.296], [5.645, 8.907, 6.588], [2.952, 1.328, 8.488], [5.585, 0.309, 11.267], [2.41, 0.934, 12.39], [7.802, 5.969, 14.349], [3.615, 7.688, 11.129], [8.988, 0.019, 11.281], [5.289, 2.816, 14.041], [0.112, 7.655, 10.17], [2.338, 2.895, 6.067], [7.91, 0.604, 12.437], [3.796, 6.634, 9.93], [7.19, 5.474, 12.889], [3.351, 7.867, 7.662], [0.69, 3.065, 5.934], [9.98, 10.101, 7.438], [4.397, 5.188, 6.177], [4.881, 10.172, 9.943], [5.946, 9.166, 9.232], [9.521, 5.38, 9.322], [5.934, 4.643, 5.974], [2.359, 10.478, 5.911], [3.961, 5.355, 7.746], [3.424, 9.337, 5.489], [2.252, 0.192, 7.543], [2.692, 1.472, 5.317], [4.458, 0.77, 8.752], [8.807, 7.499, 6.636], [10.143, 7.243, 7.499], [4.354, 6.725, 5.562], [2.182, 7.389, 11.773], [8.34, 3.153, 13.216], [7.129, 6.291, 10.008], [9.003, 0.622, 8.219], [7.481, 0.161, 7.79], [0.788, 0.376, 16.169], [4.019, 5.088, 23.275], [5.169, 3.337, 23.7], [8.035, 8.412, 19.542], [2.925, 4.495, 15.578], [2.829, 5.086, 19.423], [0.71, 10.358, 18.22], [10.419, 3.347, 23.704], [1.775, 10.265, 20.051], [4.08, 3.369, 19.659], [6.553, 5.16, 17.984], [2.727, 3.345, 23.651], [6.722, 6.403, 15.493], [5.49, 5.088, 21.886], [9.2, 3.718, 19.191], [6.771, 6.864, 20.16], [5.489, 8.59, 21.883], [10.416, 10.346, 23.699], [4.467, 8.102, 14.344], [7.974, 10.344, 23.649], [8.016, 8.594, 21.692], [5.49, 1.592, 21.881], [9.772, 9.076, 18.787], [2.725, 10.342, 23.646], [9.795, 2.572, 16.615], [2.82, 8.965, 14.344], [2.769, 1.597, 21.691], [1.34, 5.102, 17.983], [2.767, 8.596, 21.687], [9.944, 1.292, 18.975], [5.166, 10.341, 23.696], [5.164, 6.839, 23.698], [6.935, 8.245, 17.89], [5.279, 6.605, 17.093], [1.355, 10.347, 22.173], [3.336, 1.367, 19.567], [8.018, 5.093, 21.694], [10.415, 6.843, 23.7], [10.435, 6.052, 12.308], [7.973, 6.847, 23.649], [4.004, 6.356, 15.432], [6.608, 3.341, 22.174], [8.145, 1.797, 19.524], [1.358, 3.347, 22.175], [4.326, 10.033, 19.38], [1.72, 6.821, 20.038], [8.019, 1.596, 21.693], [7.203, 10.404, 19.745], [7.976, 3.344, 23.651], [5.488, 3.329, 18.161], [4.017, 8.59, 23.272], [9.268, 8.594, 23.277], [7.816, 5.187, 19.574], [6.604, 6.84, 22.175], [9.271, 5.093, 23.278], [2.723, 6.846, 23.642], [4.022, 1.59, 23.275], [4.072, 6.879, 18.803], [0.474, 3.198, 18.346], [6.606, 10.342, 22.174], [0.239, 8.596, 21.887], [1.849, 1.607, 18.339], [6.73, 3.344, 20.017], [4.047, 4.671, 17.405], [7.121, 2.02, 17.817], [9.271, 1.596, 23.278], [3.042, 8.493, 19.588], [0.241, 1.599, 21.888], [2.768, 5.09, 21.689], [1.353, 6.844, 22.171], [9.864, 7.764, 16.309], [1.502, 3.549, 20.06], [0.239, 5.095, 21.885], [9.147, 6.618, 19.258], [0.315, 7.12, 18.117], [7.083, 7.555, 11.707], [5.202, 8.583, 16.2], [5.763, 3.414, 12.592], [0.084, 6.892, 14.486], [10.474, 3.944, 13.085], [4.735, 7.452, 12.288], [9.098, 5.156, 14.815], [7.947, 2.094, 15.429], [0.263, 8.497, 12.923], [4.563, 1.561, 17.876], [6.165, 9.24, 13.43], [6.123, 3.25, 15.388], [8.333, 7.456, 13.867], [5.95, 10.39, 17.699], [1.869, 8.666, 17.979], [1.716, 3.0, 16.324], [1.25, 10.319, 13.707], [7.795, 8.526, 15.781]]}, "structure_after_r2SCAN": {"cell_angstrom": [10.5, 10.5, 29.0], "elements": "O O O O O Si Si Si Si O Si Si O O O O O O O O Si Si O O Si Si O O O O Si O O Si Si O O Si O O Si Si Si Si O Si O O O O O O Si Si O O O Si O O O O O Si O O O O O Si O O Hf O Hf Hf Hf Hf O O O O O O O O O O O Hf O O O O O O O O O O O O O O Hf Hf Hf O O O O O Hf Hf Hf O O O O O Hf Hf Hf Hf Hf Hf O Hf O Hf Hf O O O O O Hf Hf O O Hf O O O O Lu Gd O O Gd Gd O O Gd O O O O O Lu O O Gd Gd", "tags": "01101001111001001110010101100011110000111111101110000111000000000011100122111121112121122122212112121221121221212121121212212222112211112122211211111111111111111111", "positions_angstrom": [[1.5, 6.109, 8.631], [0.081, 0.671, 11.688], [8.63, 9.17, 11.191], [9.453, 1.032, 5.304], [0.261, 2.191, 14.131], [4.208, 8.184, 6.309], [9.647, 2.476, 6.099], [0.593, 7.629, 11.58], [0.759, 2.241, 15.642], [3.709, 9.274, 10.498], [7.941, 5.063, 9.431], [3.072, 6.487, 8.498], [7.533, 4.379, 8.001], [0.925, 3.184, 11.252], [8.498, 3.562, 5.686], [2.8, 2.696, 7.623], [2.05, 1.328, 9.797], [7.728, 3.952, 10.633], [7.719, 0.382, 15.824], [9.347, 2.106, 7.662], [7.524, 4.675, 6.414], [7.346, 4.064, 12.191], [7.769, 8.031, 7.743], [3.902, 3.534, 14.338], [6.704, 9.218, 7.773], [0.026, 6.638, 8.92], [1.615, 5.373, 14.359], [3.265, 4.152, 5.539], [8.193, 6.123, 6.03], [9.105, 8.671, 5.503], [1.411, 1.677, 11.233], [5.698, 1.406, 13.787], [8.968, 0.829, 9.799], [6.378, 0.384, 12.698], [9.963, 10.041, 5.816], [0.976, 9.902, 5.296], [5.645, 8.907, 6.588], [2.952, 1.328, 8.488], [5.63, 0.377, 11.245], [2.462, 1.22, 12.365], [7.978, 6.175, 14.171], [3.646, 7.751, 11.103], [9.043, 0.2, 11.28], [5.381, 3.009, 14.037], [0.166, 7.819, 10.038], [2.338, 2.895, 6.067], [7.948, 0.801, 12.408], [3.816, 6.67, 9.926], [7.322, 5.648, 12.748], [3.351, 7.867, 7.662], [0.69, 3.065, 5.934], [9.98, 10.101, 7.438], [4.397, 5.188, 6.177], [4.91, 10.216, 9.938], [5.982, 9.172, 9.266], [9.538, 5.44, 9.344], [5.934, 4.643, 5.974], [2.359, 10.478, 5.911], [3.961, 5.355, 7.746], [3.424, 9.337, 5.489], [2.252, 0.192, 7.543], [2.692, 1.472, 5.317], [4.458, 0.77, 8.752], [8.807, 7.499, 6.636], [10.143, 7.243, 7.499], [4.354, 6.725, 5.562], [2.207, 7.462, 11.73], [8.46, 3.355, 13.102], [7.144, 6.352, 9.92], [9.003, 0.622, 8.219], [7.481, 0.161, 7.79], [1.051, 0.67, 16.02], [4.478, 5.414, 22.982], [5.628, 3.663, 23.407], [8.443, 8.717, 19.261], [3.065, 4.842, 15.517], [3.271, 5.392, 19.146], [1.105, 10.674, 18.044], [10.878, 3.672, 23.411], [2.214, 10.572, 19.801], [4.498, 3.661, 19.381], [6.92, 5.452, 17.736], [3.186, 3.67, 23.357], [6.87, 6.647, 15.27], [5.949, 5.414, 21.593], [9.596, 4.025, 18.96], [7.205, 7.173, 19.885], [5.948, 8.916, 21.59], [10.875, 10.671, 23.406], [4.61, 8.328, 14.263], [8.433, 10.67, 23.356], [8.475, 8.919, 21.399], [5.949, 1.917, 21.588], [10.217, 9.367, 18.61], [3.183, 10.667, 23.353], [10.038, 2.845, 16.535], [2.928, 9.113, 14.255], [3.227, 1.922, 21.398], [1.799, 5.422, 17.628], [3.226, 8.921, 21.394], [10.376, 1.607, 18.812], [5.625, 10.666, 23.403], [5.623, 7.164, 23.405], [7.304, 8.584, 17.655], [5.582, 6.867, 16.903], [1.814, 10.672, 21.88], [3.765, 1.682, 19.292], [8.476, 5.418, 21.401], [10.874, 7.168, 23.407], [10.437, 6.27, 12.162], [8.432, 7.172, 23.356], [4.168, 6.638, 15.336], [7.067, 3.666, 21.881], [8.549, 2.12, 19.256], [1.817, 3.672, 21.882], [4.735, 10.328, 19.125], [2.118, 7.136, 19.751], [8.478, 1.922, 21.4], [7.613, 10.714, 19.495], [8.435, 3.67, 23.358], [5.887, 3.609, 17.84], [4.476, 8.915, 22.979], [9.726, 8.919, 22.984], [8.214, 5.492, 19.29], [7.063, 7.166, 21.882], [9.729, 5.418, 22.985], [3.182, 7.171, 23.349], [4.481, 1.916, 22.982], [4.478, 7.166, 18.644], [0.86, 3.505, 18.129], [7.064, 10.667, 21.881], [0.698, 8.921, 21.594], [2.255, 1.926, 18.12], [7.148, 3.656, 19.746], [4.408, 4.98, 17.225], [7.493, 2.289, 17.585], [9.73, 1.921, 22.985], [3.449, 8.809, 19.314], [0.699, 1.925, 21.594], [3.227, 5.416, 21.396], [1.812, 7.17, 21.878], [10.138, 8.077, 16.135], [1.914, 3.919, 19.784], [0.698, 5.42, 21.592], [9.525, 6.916, 18.917], [0.719, 7.463, 17.878], [7.12, 7.724, 11.535], [5.434, 8.836, 16.078], [5.855, 3.597, 12.587], [0.3, 7.116, 14.335], [10.618, 4.175, 12.902], [4.792, 7.596, 12.255], [9.241, 5.352, 14.707], [8.251, 2.399, 15.239], [0.369, 8.741, 12.759], [4.946, 1.84, 17.618], [6.293, 9.416, 13.416], [6.274, 3.432, 15.359], [8.528, 7.63, 13.665], [6.308, 10.673, 17.497], [2.271, 8.993, 17.719], [1.901, 3.27, 16.13], [1.361, 10.51, 13.667], [8.016, 8.811, 15.506]]}, "run_times": ["melt and quench of 2 cells with the learned potential PET-MAD, 64 runs (164 atoms): 1,991 to 5,593 s each on 4 vCPUs (AMD EPYC, Intel Xeon).", "r²SCAN relaxation in VASP, 128 runs (164 atoms): 2,190 to 6,919 s each on 16 vCPUs (AMD EPYC, Intel Xeon).", "a step, with no result as it stopped with an error, 8 runs: 3,705 to 4,633 s each on 16 vCPUs (AMD EPYC, Intel Xeon)."]}